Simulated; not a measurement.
{"formula": "TlFe(PO4)2", "space_group": "I-4m2", "property": "relaxed structure and formation energy", "method": {"name": "r²SCAN+U (U = 2.5 eV on Fe)", "program": "our DFT code", "known_error": "On oxides and halides with a U in our tests, it missed measured formation enthalpies by 0.03 eV per atom and volumes by 1% on average. Its competing phases and elements may have used any of our builds. Put on one zero, their energies agreed within 0.13 meV per atom in nine of ten, but about one magnetic run in fifty ended in another state."}, "notes": ["A learned potential took the relaxation's first steps, and DFT finished it. No distortion of lower symmetry was looked for, except any that an order of spins or orbitals brings, so the crystal may be unstable against one.", "The values with spin–orbit coupling rest on a further run, with no atom moved and the spins started along c. All the others leave it out. In our tests on six compounds, our DFT code and VASP differed by 0.01 eV per atom on average in the coupling's effect on the formation energy.", "The hull is built from a list of measured and predicted phases of these elements, in the same method. Most of those were relaxed by a learned potential and then loosely by DFT, which in a few left the potential's cell as it was.", "The energies of the metals with a U, and of O₂, F₂ and Cl₂, each have a shift that is fitted to measured formation enthalpies.", "A label such as P1 counts that element's sites, in the structure's order.", "The formation energy is relative to hcp Tl, Fe's fitted energy, black P (measured enthalpies usually start from red P or else from white P, which lies higher) and O₂'s fitted energy.", "Our list of phases has no other structure of this formula, so none was compared.", "Its gap is called direct or indirect in the zone of the magnetic cell, which is twice as large as the crystal's primitive cell and folds its bands.", "In our tests on oxides, the gap in r²SCAN with a U missed measured ones by 0.5 eV on average, and was about as often too wide as too narrow.", "r²SCAN+U can choose the wrong magnetic order, or give one to a crystal that really has none."], "structure": {"cell": {"a": 6.696, "c": 5.847}, "sites": [["Tl", "2a", 0, 0, 0], ["Fe", "2c", 0, 0.5, 0.25], ["P", "2b", 0, 0, 0.5], ["P", "2d", 0, 0.5, 0.75], ["O", "8i", 0.1833, 0, 0.6619], ["O", "8i", 0.3283, 0, 0.0753]], "relaxed_in": "r²SCAN+U (U = 2.5 eV on Fe)", "before_relaxation": {"source": "a calculated one from the Alexandria database", "space_group": "I-4m2", "cell": {"a": 6.826, "c": 5.871}, "sites": [["Tl", "2a", 0, 0, 0], ["Fe", "2c", 0, 0.5, 0.25], ["P", "2b", 0, 0, 0.5], ["P", "2d", 0, 0.5, 0.75], ["O", "8i", 0.1815, 0, 0.6627], ["O", "8i", 0.3303, 0, 0.0736]]}}, "values": {"formation_energy_eV_per_atom": -1.938, "energy_above_hull_meV_per_atom": 92, "band_gap_eV": 2.23, "gap_is_direct": true, "least_direct_gap_eV": 2.23, "density_g_per_cm3": 5.7, "volume_Å3_per_atom": 10.93, "magnetic_order": "antiferromagnetic", "kind_of_order_is_decided_in_this_method": true, "net_moment_μB_per_formula_unit": 0.0, "formation_energy_with_spin_orbit_eV_per_atom": -1.928, "band_gap_with_spin_orbit_eV": 2.23, "dimensions_of_bonding": 3, "is_polar": false, "nearest_neighbours_Å": {"P–O": 1.54, "Fe–O": 2.18, "Tl–O": 2.24}, "neighbours": {"Tl": "8 O (4 at 2.24 and 4 at 2.33 Å)", "Fe": "8 O (4 at 2.18 and 4 at 2.22 Å) [distorted FeO₈ triangular dodecahedron]", "P1": "4 O at 1.55 Å", "P2": "4 O at 1.54 Å", "O1": "1 P at 1.55 Å, 1 Fe at 2.18 Å and 1 Tl at 2.33 Å", "O2": "1 P at 1.54 Å, 1 Fe at 2.22 Å and 1 Tl at 2.24 Å"}, "shortest_distances_of_other_pairs_Å": {"Tl–Fe": 3.65}, "lowest_mixture_of_other_formulas": [{"formula": "TlPO4", "space_group": "Cmcm", "share_of_atoms": 0.5, "formation_energy_eV_per_atom": -1.863, "structure_is_from": "the Materials Project"}, {"formula": "FePO4", "space_group": "P-1", "share_of_atoms": 0.5, "formation_energy_eV_per_atom": -2.197, "structure_is_from": "the Materials Project"}], "energy_above_that_mixture_meV_per_atom": 92}, "notes_on_the_results": {"notes": ["Through its 8 O, Tl shares edges with 4 Fe and 2 P, and corners with 4 P. Through its 8 O, Fe shares edges with 4 Tl and 2 P, and corners with 4 P. Through its 4 O, P1 shares edges with 2 Tl, and corners with 4 Fe. Through its 4 O, P2 shares edges with 2 Fe, and corners with 4 Tl.", "The FePO₄ in the mixture lies 17 meV per atom below a measured form, which is in space group P3_121 (COD 1518115).", "Occupations of the d shells' natural orbitals, out of 1 for each spin, with U = 2.5 eV on Fe: Fe, majority 1.00 × 2, 0.99 × 3 and minority 0.19 × 2, 0.14, 0.13, 0.08."]}, "run_times": {"relaxation_and_ground_state": ["The learned potential PET-OMat, first guess at the structure, which DFT may not use (12 atoms): 14 s on 4 vCPUs (AMD EPYC).", "Our DFT code, r²SCAN+U single point, 10 runs (spin-polarised): from 9 s (12 atoms, 45 k-points, light settings) to 46 s (48 atoms, 16 k-points, light settings) on 4 vCPUs (Intel Xeon), summing to 3.8 min.", "Our DFT code, r²SCAN+U single point (24 atoms, 144 k-points, spin-polarised): 23 s on 16 vCPUs (Intel Xeon).", "Our DFT code, r²SCAN+U relaxation (12 atoms, 4×4×4 k-mesh, spin-polarised, 6 steps): 41 s on 4 vCPUs (Intel Xeon).", "Our DFT code, r²SCAN+U single point (12 atoms, 45 k-points, light settings): 8 s on 4 vCPUs (Intel Xeon).", "Our DFT code, r²SCAN+U single point with band energies, 3 runs (24 atoms, spin-polarised): from 11 s (32 k-points, bands at 11 k-points) to 44 s (144 k-points, bands at 56 k-points) on 16 vCPUs (Intel Xeon), summing to 71 s.", "Our DFT code, r²SCAN+U+SOC single point with band energies (24 atoms, 32 k-points, bands at 11 k-points): 35 s on 16 vCPUs (Intel Xeon).", "Together these used 54 vCPU-minutes."]}}